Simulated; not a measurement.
{"formula": "ZnIn2Te4", "space_group": "I-4", "property": "the band gap in the modified Becke–Johnson potential, a semilocal stand-in for a hybrid", "method": {"name": "the mBJ potential, starting from the crystal as relaxed in r²SCAN+rVV10", "program": "VASP 6.6.1", "run_in": "mBJ", "in_general": "Tran and Blaha's potential (2009) is made for gaps. It is self-consistent on the ground state's structure and magnetic order, without spin–orbit coupling. In our tests against measured gaps, it erred by 0.2 eV without bias for 29 common s–p semiconductors, where r²SCAN was 0.55 too low. mBJ averaged 0.7 too low for wide-gap insulators, 0.4 for empty d shells and 1.3 for copper(I). Open d shells can be far off. VASP gives the potential and its levels, and our own scripts find the band edges.", "caveats": ["The authors of mBJ fitted its two parameters to the measured band gaps of 23 solids, and this crystal may have been among them."]}, "values": {"band_gap_in_mBJ_in_eV": 1.65, "excess_of_the_least_direct_gap_over_the_band_gap_in_mBJ_in_eV": 0}, "structure": {"cell": {"a": 6.157, "c": 12.335}, "sites": [["Zn", "2a", 0, 0, 0], ["In", "2b", 0, 0, 0.5], ["In", "2c", 0, 0.5, 0.25], ["Te", "8g", 0.2134, 0.2648, 0.8676]], "relaxed_in": "r²SCAN+rVV10", "starting_structure": "a calculated one from the Materials Project"}, "notes_on_the_results": {"notes": ["Band gap in mBJ, by VASP, on the structure that r²SCAN+rVV10 gave: 1.65 eV, direct, at Γ.", "The potential's strength c, which follows from the cell's mean of |∇ρ|/ρ, is 1.22. Becke and Johnson's own potential has c = 1.", "Band gap in r²SCAN+rVV10 itself, by our DFT code in the ground state: 1.37 eV, direct, at Γ."]}, "run_times": {"this_calculation": ["VASP, mBJ ground state and band-edge search (7 atoms, 36 k-points): 1.7 min on 16 vCPUs (Intel Xeon)."]}}